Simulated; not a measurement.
{"formula": "SrGeO3", "space_group": "C2/c", "property": "Raman spectrum", "method": {"name": "harmonic modes at Γ, from force constants, Born charges and Raman tensors by perturbation theory in r²SCAN, with Placzek's formula for a powder's areas at 532 nm and 300 K, off resonance", "program": "The DFT code, with our own scripts for the modes, their symmetries and their areas", "known_error": "In our tests on 40 insulators, half of 110 measured Raman lines were met within 1.4%, and nine in ten within 7%; the line of largest area was the one that is measured strongest in 8 of 10 crystals (whose spectra we took from memory), and no efficiency was set against a measured one."}, "notes": ["Strongest means of largest area. Widths aren't calculated, and a narrow line may stand taller.", "Only a few kinds of bond are examined in naming a mode's motion, so it may also stretch others.", "The remaining notes are on the crystal's structure and ground state.", "The gap in r²SCAN is typically 20 to 30% too narrow, by our tests."], "values": {"lines_allowed_by_symmetry": 42, "strongest_line_cm-1": 807, "strongest_line_percent_of_area": 32, "strongest_line_efficiency_1e-9_per_cm_per_sr": 95, "total_efficiency_1e-9_per_cm_per_sr": 300, "lines": [{"frequency_cm-1": 93, "symmetry": "Bg", "area_percent_of_strongest": 2, "kinetic_energy_and_motion": "Ge 49%, O 44%; turns Ge₃O₉ groups"}, {"frequency_cm-1": 101, "symmetry": "Ag", "area_percent_of_strongest": 6, "kinetic_energy_and_motion": "Ge 56%, O 23%, Sr 21%; shifts Ge₃O₉ groups"}, {"frequency_cm-1": 102, "symmetry": "Bg", "area_percent_of_strongest": 5, "kinetic_energy_and_motion": "Ge 54%, O 24%, Sr 22%; shifts Ge₃O₉ groups"}, {"frequency_cm-1": 111, "symmetry": "Bg", "area_percent_of_strongest": "<1", "kinetic_energy_and_motion": "Sr 50%, O 26%, Ge 24%"}, {"frequency_cm-1": 116, "symmetry": "Ag", "area_percent_of_strongest": "<1", "kinetic_energy_and_motion": "Sr 79%"}, {"frequency_cm-1": 122, "symmetry": "Ag", "area_percent_of_strongest": "<1", "kinetic_energy_and_motion": "Sr 65%, Ge 20%"}, {"frequency_cm-1": 124, "symmetry": "Bg", "area_percent_of_strongest": 3, "kinetic_energy_and_motion": "Sr 89%"}, {"frequency_cm-1": 145, "symmetry": "Ag", "area_percent_of_strongest": "<1", "kinetic_energy_and_motion": "Sr 73%"}, {"frequency_cm-1": 146, "symmetry": "Bg", "area_percent_of_strongest": "<1", "kinetic_energy_and_motion": "O 80%, Sr 16%; bends Ge₃O₉ groups"}, {"frequency_cm-1": 150, "symmetry": "Bg", "area_percent_of_strongest": "<1", "kinetic_energy_and_motion": "Ge 56%, O 33%; shifts Ge₃O₉ groups"}, {"frequency_cm-1": 152, "symmetry": "Ag", "area_percent_of_strongest": 2, "kinetic_energy_and_motion": "O 48%, Sr 29%, Ge 23%; turns Ge₃O₉ groups"}, {"frequency_cm-1": 156, "symmetry": "Bg", "area_percent_of_strongest": "<1", "kinetic_energy_and_motion": "Sr 66%, Ge 17%, O 16%"}, {"frequency_cm-1": 159, "symmetry": "Ag", "area_percent_of_strongest": 2, "kinetic_energy_and_motion": "O 90%; bends Ge₃O₉ groups"}, {"frequency_cm-1": 160, "symmetry": "Bg", "area_percent_of_strongest": "<1", "kinetic_energy_and_motion": "O 45%, Ge 37%, Sr 18%; turns Ge₃O₉ groups"}, {"frequency_cm-1": 197, "symmetry": "Bg", "area_percent_of_strongest": 5, "kinetic_energy_and_motion": "Ge 56%, O 34%; bends Ge₃O₉ groups"}, {"frequency_cm-1": 199, "symmetry": "Ag", "area_percent_of_strongest": 7, "kinetic_energy_and_motion": "Ge 50%, O 34%, Sr 17%; bends Ge₃O₉ groups"}, {"frequency_cm-1": 206, "symmetry": "Bg", "area_percent_of_strongest": "<1", "kinetic_energy_and_motion": "O 93%; bends Ge₃O₉ groups"}, {"frequency_cm-1": 256, "symmetry": "Ag", "area_percent_of_strongest": 6, "kinetic_energy_and_motion": "O 54%, Ge 42%; bends Ge₃O₉ groups"}, {"frequency_cm-1": 263, "symmetry": "Ag", "area_percent_of_strongest": "<1", "kinetic_energy_and_motion": "O 97%; bends Ge₃O₉ groups"}, {"frequency_cm-1": 275, "symmetry": "Ag", "area_percent_of_strongest": 2, "kinetic_energy_and_motion": "O 95%; bends Ge₃O₉ groups"}, {"frequency_cm-1": 284, "symmetry": "Bg", "area_percent_of_strongest": 2, "kinetic_energy_and_motion": "O 92%; bends Ge₃O₉ groups"}, {"frequency_cm-1": 293, "symmetry": "Bg", "area_percent_of_strongest": 22, "kinetic_energy_and_motion": "O 79%, Ge 19%; bends Ge₃O₉ groups"}, {"frequency_cm-1": 294, "symmetry": "Ag", "area_percent_of_strongest": 24, "kinetic_energy_and_motion": "O 82%, Ge 15%; bends Ge₃O₉ groups"}, {"frequency_cm-1": 309, "symmetry": "Bg", "area_percent_of_strongest": 2, "kinetic_energy_and_motion": "O 71%, Ge 28%; bends Ge₃O₉ groups"}, {"frequency_cm-1": 312, "symmetry": "Ag", "area_percent_of_strongest": 3, "kinetic_energy_and_motion": "O 91%; bends Ge₃O₉ groups"}, {"frequency_cm-1": 321, "symmetry": "Bg", "area_percent_of_strongest": 3, "kinetic_energy_and_motion": "O 91%; bends Ge₃O₉ groups"}, {"frequency_cm-1": 345, "symmetry": "Ag", "area_percent_of_strongest": 26, "kinetic_energy_and_motion": "O 53%, Ge 46%; bends Ge₃O₉ groups"}, {"frequency_cm-1": 371, "symmetry": "Bg", "area_percent_of_strongest": "<1", "kinetic_energy_and_motion": "O 83%, Ge 15%; bends Ge₃O₉ groups"}, {"frequency_cm-1": 387, "symmetry": "Ag", "area_percent_of_strongest": "<1", "kinetic_energy_and_motion": "O 84%; bends Ge₃O₉ groups"}, {"frequency_cm-1": 430, "symmetry": "Bg", "area_percent_of_strongest": "<1", "kinetic_energy_and_motion": "O 89%; bends Ge₃O₉ groups"}, {"frequency_cm-1": 467, "symmetry": "Ag", "area_percent_of_strongest": 37, "kinetic_energy_and_motion": "O 98%; stretches Ge–O symmetrically"}, {"frequency_cm-1": 491, "symmetry": "Ag", "area_percent_of_strongest": "<1", "kinetic_energy_and_motion": "O 58%, Ge 41%; stretches Ge–O"}, {"frequency_cm-1": 495, "symmetry": "Bg", "area_percent_of_strongest": "<1", "kinetic_energy_and_motion": "O 59%, Ge 40%; stretches Ge–O"}, {"frequency_cm-1": 735, "symmetry": "Bg", "area_percent_of_strongest": 2, "kinetic_energy_and_motion": "O 89%; stretches Ge–O"}, {"frequency_cm-1": 738, "symmetry": "Ag", "area_percent_of_strongest": 4, "kinetic_energy_and_motion": "O 89%; stretches Ge–O"}, {"frequency_cm-1": 757, "symmetry": "Bg", "area_percent_of_strongest": "<1", "kinetic_energy_and_motion": "O 93%; stretches Ge–O antisymmetrically"}, {"frequency_cm-1": 807, "symmetry": "Ag", "area_percent_of_strongest": 100, "kinetic_energy_and_motion": "O 91%; stretches Ge–O"}, {"frequency_cm-1": 833, "symmetry": "Bg", "area_percent_of_strongest": 10, "kinetic_energy_and_motion": "O 79%, Ge 21%; stretches Ge–O antisymmetrically"}, {"frequency_cm-1": 833, "symmetry": "Ag", "area_percent_of_strongest": 30, "kinetic_energy_and_motion": "O 81%, Ge 19%; stretches Ge–O antisymmetrically"}, {"frequency_cm-1": 843, "symmetry": "Bg", "area_percent_of_strongest": 1, "kinetic_energy_and_motion": "O 96%; stretches Ge–O"}, {"frequency_cm-1": 845, "symmetry": "Ag", "area_percent_of_strongest": "<1", "kinetic_energy_and_motion": "O 98%; stretches Ge–O"}, {"frequency_cm-1": 895, "symmetry": "Bg", "area_percent_of_strongest": "<1", "kinetic_energy_and_motion": "O 76%, Ge 24%; stretches Ge–O antisymmetrically"}], "optical_modes_by_where_symmetry_allows_them": {"Raman": "20Ag + 22Bg", "infrared": "22Au + 23Bu"}, "mean_electronic_permittivity": 2.88}, "structure": {"cell": {"a": 12.563, "b": 7.273, "c": 11.265, "beta": 111.34}, "sites": [["Sr", "4c", 0.25, 0.25, 0], ["Sr", "8f", 0.0858, 0.2437, 0.4993], ["Ge", "4e", 0, 0.8433, 0.25], ["Ge", "8f", 0.1295, 0.4525, 0.2464], ["O", "4e", 0, 0.3505, 0.25], ["O", "8f", 0.0506, 0.0612, 0.899], ["O", "8f", 0.1161, 0.3011, 0.7486], ["O", "8f", 0.1252, 0.4067, 0.0951], ["O", "8f", 0.2277, 0.4038, 0.3944]], "relaxed_in": "r²SCAN", "starting_structure": "a measured one from the Crystallography Open Database"}, "ground_state": {"method": "r²SCAN", "program": "dft", "energy_above_hull_meV_per_atom": 0, "magnetic_order": "none"}, "notes_on_the_results": {"notes": ["In the vibration at 807 cm⁻¹, with the largest move of an atom taken as 0.1 Å, the first-order changes of length include −0.02 to +0.11 Å for Ge–O (1.71 to 1.80 Å long, and changing most at 1.72) and −0.08 to 0.00 Å for Sr–O (2.45 to 2.75 Å long, and changing most at 2.48).", "A separate calculation of its harmonic spectrum, by frozen waves, found no imaginary mode at its own wavevectors."]}, "run_times": {"this_property": ["r²SCAN DFPT Γ-point phonons, permittivity and Born charges with their ground state (30 atoms, 24 k-points, further k-points of its own for the field's response): 2.5 min on 16 vCPUs (Intel Xeon).", "r²SCAN DFPT Raman tensors and χ⁽²⁾ with their ground state (30 atoms, 18 k-points, further k-points of its own for the field's response): 3.4 min on 16 vCPUs (AMD EPYC).", "Together these used 94 vCPU-minutes."]}}